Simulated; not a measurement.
{"fragment": "CH2CHCHC", "formula": "C4H4", "face": "Al₃Ti(110)", "about": "Part of a network of reactions for the thermal atomic layer deposition of Al3Ti on itself. The slab was cut from the crystal at rev-vdW-DF2's lattice (a = 3.833, c = 8.610 Å), and is 8.1 Å thick, with its lowest 57% of atoms held and Al outermost. In rev-vdW-DF2 it had the lowest surface energy of 23 endings of 9 low-index faces that aren't polar, each in its smallest cell, at chemical potentials midway between those of the film's equilibria with its two neighbouring solids. In rev-vdW-DF2's tests of this slab with Cl, CO and an adatom, a finer k-mesh than the energies' moved an energy of adsorption by up to 0.03 eV (1.9%), a wider cell (where the site was the same) by 0.007 eV (0.5%), and more held layers by 0.07 eV (4.5%), where the percentages are of those energies' mean size.", "method": "Plane-wave PAW DFT. rev-vdW-DF2 made the structures and vibrations, from starts that learned potentials proposed, and r²SCAN+rVV10, optB88-vdW and RPBE are single points on those structures. optB88-vdW is close kin to rev-vdW-DF2, so their agreement shows little, and RPBE has no dispersion, so it binds large fragments too weakly. A star marks what is adsorbed. Each fragment is alone in its cell on a clean face, where a film that grows is crowded and rough. Energies are electronic, with no zero-point energy unless they say so. The slab is Al66Ti18, with its lowest 48 atoms held, in a cell of 1.40 nm² by 25 Å, with a dipole correction. Its k-mesh is 2×2 shifted for structures and 3×3 shifted for energies, which are extrapolated from a Gaussian smearing of 0.2 eV. Each energy had a search for lower electronic states. rev-vdW-DF2's also tested for a magnet, and the other methods have spin only where it found one. Free molecules and solids were relaxed in rev-vdW-DF2 too, in cells and meshes of their own, and each method has one cutoff for them and the slab. Atoms count as bonded within 1.22 times the sum of their covalent radii plus 0.1 Å, and hollows of different stacking aren't told apart. Wavenumbers are with the slab held still, so by the reduced mass the stretch of a bond to one of its atoms is too low, by up to about half where that atom is much the lighter.", "search": "The learned potential PET-MAD relaxed 112 starts, which were made by docking it at random sites. It then tried 64 changes to the lowest. Another learned potential relaxed 144 more starts. DFT relaxed 5 of the proposed structures.", "known_errors": ["Against 9 binding energies of H, O and small molecules on Ru, Rh and Ir, derived from measurements, the mean absolute error was 0.33 eV (29% of the mean size) in rev-vdW-DF2, 0.49 (43%) in r²SCAN+rVV10, 0.33 (29%) in optB88-vdW and 0.29 (25%) in RPBE. In rev-vdW-DF2, all of them were too strong. RPBE's error is mostly that of NH₃ and two alkanes, which it binds too weakly or not at all. In rev-vdW-DF2, 7 differences between them of over 0.2 eV (0.61 on average) were 25% off, and 100% had the right sign. So rev-vdW-DF2 missed our pass mark (0.2 eV and 25%, with differences under 50% off and 85% right in sign). Trends between faces are barely tested. No measured case had a halogen, a precursor or a large ligand, or was on Mo or a compound.", "A random 75 early fragments were searched again, about three times as hard and from another seed. In rev-vdW-DF2 that found a state over 0.1 eV lower (3% of a mean formation energy) in 6 of them, by at most 0.8 eV. The larger ones among them had had about 50 to 65 starts on PET-MAD, where later ones have 112."], "first_starts_that_became_something_else_on_PET-MAD": {"cyclo[CCH(CH2)CH]*": 2, "CH2CCHC* + H*": 1}, "formation_energy_eV": {"reaction": "4 CH4(g) → CH2CHCHC* + 6 H2(g)", "rev-vdW-DF2": 4.29, "r²SCAN+rVV10": 4.9, "optB88-vdW": 4.2, "RPBE": 5.6, "range": "1.40 eV, 29% of their mean size (0.70 eV without RPBE)", "signs": "agree"}, "in_rev-vdW-DF2": {"bonded": "C to 2 Al and 1 Ti; C to 1 Ti; C to 1 Al (×2)", "bonds_to_the_slab_Å": {"C1–Al(s)": [1.93, 1.96], "C1–Ti(s)": [2.21], "C2–Ti(s)": [2.51], "C4–Al(s)": [2.35], "C6–Al(s)": [2.15]}, "own_bonds_Å": {"C1–C2": 1.42, "C2–H3": 1.1, "C2–C4": 1.43, "C4–H5": 1.1, "C4–C6": 1.42, "C6–H7": 1.1, "C6–H8": 1.09}, "bader_charge_e": -2.35, "bader_charges_e": {"C1": -1.68, "C2": -0.14, "H3": 0.0, "C4": -0.18, "H5": 0.03, "C6": -0.44, "H7": 0.02, "H8": 0.03}, "work_function_eV": {"clean": 4.3, "with_it": 4.15}, "d_band_centre_of_the_bonded_atoms_when_clean_eV": 1.23, "largest_move_of_a_slab_atom_Å": 0.3, "wavenumbers_cm-1": "111 225 250 262 301 391 421 486 646 666 769 826 862 921 1140 1194 1210 1294 1399 1458 2937 3008 3014 3104", "poses_and_their_eV_above_it_on_the_structures_mesh": [["C to 2 Al and 1 Ti; C to 1 Ti; C to 1 Al (×2)", 0.0], ["C to 3 Al and 1 Ti; C to 1 Al (×2)", 0.14], ["C to 2 Al and 1 Ti; C to 1 Ti; C to 1 Al", 0.25]], "structure_Å": "C1 0.00 0.00 0.75; C2 0.01 -1.24 1.44; H3 0.96 -1.63 1.85; C4 -1.17 -1.94 1.84; H5 -2.11 -1.38 1.75; C6 -1.23 -3.28 2.29; H7 -0.31 -3.78 2.61; H8 -2.14 -3.61 2.80; Ti(s) -0.05 -1.23 -1.08; Al(s) 1.46 1.11 0.13; Al(s) -1.51 1.06 0.10; Al(s) -1.44 -3.58 0.18"}, "run_times": ["a search for a fragment's poses with the learned potential PET-MAD (92 atoms): 503 s on 16 vCPUs (AMD EPYC).", "relaxations with a learned potential, and not DFT (92 atoms): 19 s on one shared H100.", "rev-vdW-DF2 relaxation of a slab, 6 runs (84 to 92 atoms): 22 to 287 s each on 16 vCPUs (AMD EPYC, Intel Xeon).", "rev-vdW-DF2 single point on a slab, with a search for lower electronic states, 3 runs (84 to 92 atoms): 16 to 773 s each on 16 vCPUs (AMD EPYC, Intel Xeon).", "r²SCAN+rVV10 single point on a slab, with a search for lower electronic states, 2 runs (84 to 92 atoms): 87 to 107 s each on 16 vCPUs (AMD EPYC).", "optB88-vdW single point on a slab, with a search for lower electronic states, 2 runs (84 to 92 atoms): 23 to 44 s each on 16 vCPUs (AMD EPYC).", "RPBE single point on a slab, with a search for lower electronic states, 2 runs (84 to 92 atoms): 21 to 31 s each on 16 vCPUs (AMD EPYC).", "rev-vdW-DF2 force constants of an adsorbate by finite differences in the DFT code, 2 runs (92 atoms): 274 to 310 s each on 16 vCPUs (AMD EPYC)."]}